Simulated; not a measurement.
{"formula": "Cd3ZnO4", "space_group": "Pmn2_1", "property": "point defect", "of": {"defect": "In on Cd's site", "site": ["Cd", "4b", 0.2477, 0.3307, 0.498]}, "method": {"name": "HSE06 supercell at one k-point, with the atoms held where r²SCAN left them after a search in PBEsol, and corrected for its size", "program": "VASP 6.6.1, with our DFT code for the band gap and the permittivities, and pydefect 0.10.1 for the correction"}, "notes": ["Only the nearest neighbours are listed, so longer bonds may be left out.", "A shallow level's depth isn't the hybrid's own, since the model takes its mass and permittivity from the study in r²SCAN.", "The remaining notes are on the crystal's structure and ground state.", "The gap of an oxide of Zn, Cd, In or tetravalent Sn in r²SCAN is often half the real one."], "caution": "Some of these results are doubtful; see the notes after them.", "structure": {"cell": {"a": 7.052, "b": 6.117, "c": 5.57}, "sites": [["Cd", "2a", 0, 0.1581, 0], ["Cd", "4b", 0.2477, 0.3307, 0.498], ["Zn", "2a", 0, 0.8292, 0.4963], ["O", "2a", 0, 0.1361, 0.6028], ["O", "2a", 0, 0.8259, 0.1433], ["O", "4b", 0.233, 0.6771, 0.6003]], "relaxed_in": "r²SCAN", "starting_structure": "a calculated one from the Alexandria database"}, "values": {"host_band_gap_eV": 1.3, "stable_charges": [1, 0], "further_charges_may_be_stable": true, "transition_levels": [{"charges": "+1/0", "above_valence_band_eV": 1.29, "below_conduction_band_eV": 0.01, "kind": "shallow donor"}]}, "ground_state": {"method": "r²SCAN", "program": "our DFT code", "energy_above_hull_meV_per_atom": 62, "magnetic_order": "none"}, "notes_on_the_results": {"notes": ["Charges from +1 to −1 were calculated, in a supercell of 64 atoms whose images lie 10.9 Å apart. There, at one mean-value k-point, away from Γ, VASP relaxed eleven defect structures with PBEsol, and then, with r²SCAN, the best at each charge that the defect held. A relaxation stops, often at its first step in the second functional, once it is predicted to gain under 4 meV more in the first or 8 meV in the second, and that gain is counted. One that runs out of steps may have up to 50 meV left. The size correction (after Kumagai and Oba) uses a static permittivity of 10.8 to 11.8 by axis, from our DFT code's perturbation theory with r²SCAN. That functional gives this crystal a direct gap of only 0.27 eV, so the permittivity is a rough one, from a coarse k-mesh that avoids the points of high symmetry. Of two sites it is on the one that is lowest at a charge of +1, by 0.03 eV in PBEsol. Its other charges were started only there, and on another site its levels may differ.", "VASP then ran HSE06 on two of the defect's structures and on the perfect cell, with the atoms held. Those are the states that were stable in r²SCAN or might become so, and the hybrid hasn't tested any other charge. The valence-band top is the perfect cell's highest level, moved by r²SCAN's step from its k-point to the true top, and the gap of 1.3 eV is HSE06's by our DFT code.", "As the Fermi level rises through the gap, the defect's charge goes from +1 to 0. (+1/0) is shallow: no deeper state of its electron was found, and a hydrogen-like model with a calculated band mass of 0.11 free-electron masses binds it by roughly 0.012 eV. No negative state was found to be stable in the gap.", "Counting from the valence-band top, the study from r²SCAN's energies, in the same gap, has (+1/0) shallow, about 0.012 eV from the conduction-band bottom by a hydrogen-like model.", "At a charge of +1, it has 4 O at 2.04 to 2.08 Å, where Cd had 4 O at 2.18 to 2.22 Å.", "In HSE06 some of the charge is in a band at a charge of 0, so that state is left out.", "At a charge of −1 the extra electrons spread widely from each of the search's usual starting structures that settled in PBEsol, whose conduction band lies too low. So four distorted starting structures were relaxed again at a k-point where that band lies 0.90 eV higher. None gave a settled structure with those electrons localised in the gap. A DX centre isn't ruled out.", "These further numbers aren't settled. A state at a charge of 0 isn't counted, since some of the charge is in a band. If it is counted, then by HSE06's own states, at +1 and 0, (+1/0) lies 0.65 eV inside the conduction band. The energy of so spread an electron depends on the cell. At its one k-point, the perfect crystal's lowest empty level lies 0.97 eV above the conduction-band bottom, and the electron gains up to 0.14 eV by exchange with itself."], "on_the_method": {"known_error": "Twenty donors' levels were 0.13 eV from measured ones on average, but the eight deeper than 0.1 eV were 0.3 off and the worst 1.2."}}, "run_times": {"this_property": ["Our DFT code, r²SCAN single point (16 atoms, 48 k-points): 9 s on 4 vCPUs (AMD EPYC 9R45).", "Our DFT code, HSE06 single point (16 atoms, 64 k-points): 3.6 min on 16 vCPUs (AMD EPYC 7R43).", "Our DFT code, r²SCAN single point with band energies (16 atoms, 72 k-points, bands at 4 k-points): 23 s on 4 vCPUs (Intel Xeon 6975P-C).", "Our DFT code, r²SCAN DFPT permittivity and Born charges with their ground state (16 atoms, 36 k-points): 8.4 min on 4 vCPUs (AMD EPYC 9R45).", "Our DFT code, r²SCAN DFPT Γ-point phonons with their ground state (16 atoms, 36 k-points): 23 min on 16 vCPUs (AMD EPYC).", "pydefect, finite-size charge corrections, 11 runs: 1 to 3 s each on 4 vCPUs (AMD EPYC), summing to 22 s.", "Its runs, timed or not, include those on the perfect crystal, and the semilocal search for the defect's structures."]}}